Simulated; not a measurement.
{"formula": "Cu2ZrTeS2", "space_group": "C2/m", "property": "electric field gradients and quadrupole couplings", "method": {"name": "r²SCAN", "program": "dft", "known_error": "In our tests on 74 crystals, 83 quadrupole couplings of various elements lay typically 10% from the measured ones, and within 25% four times in five, though small ones can be far off."}, "notes": ["The gradients are for atoms at rest. Vzz is the tensor's principal value of largest size. A coupling is the size of eQVzz/h, for the isotope's tabulated quadrupole moment Q (Stone, IAEA, INDC(NDS)-0833, 2021). A site's number counts its element's sites in the structure's order.", "Spin–orbit coupling is left out, which can move the gradients at and beside Te. In our tests it moved some heavy elements' by next to nothing, and Bi's in Bi₂Se₃ by over half.", "The remaining notes are on the crystal's structure and ground state.", "r²SCAN puts Cu's and Ag's filled d levels too high, so such a compound's gap is typically 0.6 to 1.1 eV too narrow, and can close."], "values": {"sites": {"Cu1": {"Vzz_1e21_V_per_m2": 3.28, "asymmetry": 0.38, "Vzz_axis": "at 78° to its shortest bond (to S)", "isotope": "63Cu", "quadrupole_coupling_size_MHz": 17.4, "highest_NQR_line_MHz": 8.93}, "Cu2": {"Vzz_1e21_V_per_m2": -3.08, "asymmetry": 0.76, "Vzz_axis": "towards a neighbouring S", "isotope": "63Cu", "quadrupole_coupling_size_MHz": 16.4, "highest_NQR_line_MHz": 8.93}, "Zr": {"Vzz_1e21_V_per_m2": 4.39, "asymmetry": 0.7, "isotope": "91Zr", "quadrupole_coupling_size_MHz": 18.7, "highest_NQR_line_MHz": 5.19}, "Te": {"Vzz_1e21_V_per_m2": -11.9, "asymmetry": 0.57}, "S1": {"Vzz_1e21_V_per_m2": 4.57, "asymmetry": 0.79, "isotope": "33S", "quadrupole_coupling_size_MHz": 7.67, "highest_NQR_line_MHz": 4.22}, "S2": {"Vzz_1e21_V_per_m2": -7.11, "asymmetry": 0.11, "isotope": "33S", "quadrupole_coupling_size_MHz": 11.9, "highest_NQR_line_MHz": 5.97}}}, "structure": {"cell": {"a": 19.519, "b": 3.905, "c": 7.324, "beta": 102.48}, "sites": [["Cu", "4i", 0.0468, 0, 0.163], ["Cu", "4i", 0.2902, 0, 0.5782], ["Zr", "4i", 0.3624, 0, 0.9624], ["Te", "4i", 0.2528, 0, 0.2208], ["S", "4i", 0.0747, 0, 0.8597], ["S", "4i", 0.4104, 0, 0.6835]], "relaxed_in": "r²SCAN", "starting_structure": "a calculated one from the Open Quantum Materials Database"}, "ground_state": {"method": "r²SCAN", "program": "dft", "energy_above_hull_meV_per_atom": 52, "magnetic_order": "none"}, "notes_on_the_results": {"notes": ["By Löwdin's projections, Cu1's d orbitals hold 9.73 electrons, and dxy + dx²−y² − (dxz + dyz)/2 − dz² is +0.05, with z along the axis of Vzz; Cu2's d orbitals hold 9.80 electrons, and dxy + dx²−y² − (dxz + dyz)/2 − dz² is +0.01, with z along the axis of Vzz. These counts move charge from anions to cations, so they compare only between sites with like neighbours, and to about 0.03 electron. A positive imbalance makes Vzz more positive, but uneven p orbitals, which aren't counted, often outweigh it."]}, "run_times": {"this_property": ["r²SCAN single point with electric field gradients (12 atoms, 150 k-points): 32 s on 4 vCPUs (AMD EPYC).", "r²SCAN single point (12 atoms, 150 k-points): 40 s on 4 vCPUs (AMD EPYC).", "Together these used 4.8 vCPU-minutes."]}}